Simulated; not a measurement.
{"step": "MoOCl3* → MoOCl2* + Cl*", "covered_by": "Zn*, 16 in the cell, or 14.3 a nm²", "face": "Mo(110)", "about": "Part of a network of reactions for the thermal atomic layer deposition of Mo on itself. The slab was cut from the crystal at rev-vdW-DF2's lattice (a = 3.149 Å), and is 6.7 Å thick, with its lowest 50% of atoms held. In rev-vdW-DF2's tests of this slab with Cl, CO and an adatom, a finer k-mesh than the energies' moved an energy of adsorption by up to 0.03 eV (1.5%), a wider cell (where the site was the same) by 0.02 eV (0.8%), and more held layers by 0.02 eV (0.9%), where the percentages are of those energies' mean size. ", "method": "Plane-wave PAW DFT in our DFT code. rev-vdW-DF2 made the structures and vibrations, from starts that learned potentials proposed, and r²SCAN+rVV10, optB88-vdW and RPBE are single points on those structures. optB88-vdW is close kin to rev-vdW-DF2, so their agreement shows little. RPBE has no dispersion, so it binds large fragments too weakly, to the slab and to each other. A star marks what is adsorbed. Energies are electronic, with no zero-point energy unless they say so. PET-MAD ran with D3 dispersion. The slab is Mo64, with its lowest 32 atoms held, in a cell of 1.12 nm² by 25 Å, with a dipole correction. Its k-mesh is 2×2 shifted for structures and 3×3 for energies, which are extrapolated from a Gaussian smearing of 0.2 eV. Each energy had a search for lower electronic states. rev-vdW-DF2's also tested for a magnet, and the other methods have spin only where it found one. In a bond or a structure the slab's atoms are marked (s) and the layer's (l), and z is from the slab's highest atom under the layer alone. Atoms count as bonded within 1.22 times the sum of their covalent radii plus 0.1 Å, and hollows of different stacking aren't told apart. Wavenumbers are with the slab held still, so by the reduced mass the stretch of a bond to one of its atoms is too low, by up to about half where that atom is much the lighter. The layer is held still too, so the stretch of a heavy atom's bond to one of its light atoms can be several times too low. The layer serves as the surface. Its atoms stay near their places in the lowest arrangement found in which all touch the slab, and none of the slab's moves by over about 1.8 Å. Each energy is taken against that layer alone. Whatever the equation names is added to the whole layer. Whether such a layer would form, or last at a process's temperature, isn't tested here. Each reactant and product is at its lowest found, in a cell of its own with the whole layer.", "the_layer_alone_in_rev-vdW-DF2": {"copies_by_their_bonds": {"Zn to 4 Mo": 16}, "contacts_of_bonding_length_between_copies": {"Zn–Zn": 32}}, "search": "The learned potential PET-MAD began 18 scans and 40 guesses with the bonds half made, and refined the lowest. DFT tried 3 of its lowest paths, and a lower one may exist. Moves between sites are taken to be faster than the step.", "known_errors": ["Against 15 barriers of small molecules on Ru, Rh, Ir and NiAl, derived from measurements (three are those of functionals that match molecular beams, one of them RPBE), the mean absolute error was 0.41 eV (46% of the mean size) in rev-vdW-DF2, 0.50 (55%) in r²SCAN+rVV10, 0.35 (39%) in optB88-vdW and 0.16 (18%) in RPBE. On average rev-vdW-DF2 put the 7 from the gas 0.56 eV (77%) too low, the 5 splittings on the surface 0.29 eV (31%) too low and the 3 recombinations 0.28 eV (22%) too high. In rev-vdW-DF2, 29 differences between them of over 0.2 eV (0.87 on average) were 58% off, and 86% had the right sign. So rev-vdW-DF2 missed our pass mark (0.2 eV and 25%, with differences under 50% off and 85% right in sign). RPBE met it. Trends between faces are barely tested. No measured case had a halogen, a precursor or a large ligand, or was on Mo or a silicide.", "In all 26 whole reactions that were checked against tabulated enthalpies (of metal halides, carbonyls and RuO₄), all four methods put the way from the gaseous precursor to the film too far uphill, by a mean 1.6 to 1.9 eV a molecule (47% to 57% of the mean size). Their spread doesn't show this error, and how it's shared among the steps is unknown.", "That check is of clean faces. Among spectators only two values were checked, water's binding among O on Ru and CO's barrier to burning among O on Rh (with 0.44 of a layer, against the measured 0.5), and the mean absolute error was 0.18 eV (20% of the mean size) in rev-vdW-DF2, 0.33 (37%) in r²SCAN+rVV10, 0.18 (21%) in optB88-vdW and 0.27 (30%) in RPBE. These are too few for a pass.", "A lower arrangement may exist. A fragment that is no step's reactant has seldom had such a start.", "Of 161 random states and tops on covered faces, a search twice as long from another seed found one lower by over 0.1 eV for 29 (18%), by 1.12 eV at most, and only a higher one for 25. It found one for 1 of the 2 that had none.", "In 14 random cases with no spin in the narrower cells, VASP's r²SCAN+rVV10 gave the saddles' heights over their two ends within 0.008 eV of this program's on average (1.0% of their mean size), and 0.04 eV at worst."], "outcome": "The top is a saddle that was converged on DFT's forces, with a negative curvature along its mode. DFT relaxations from its two sides gave the structures before and after it. Those could stop at 0.05 eV/Å, so either may be a shelf and no true minimum.", "top_above_the_reactants_eV": {"covered": {"rev-vdW-DF2": 0.24, "r²SCAN+rVV10": 0.42, "optB88-vdW": 0.23, "RPBE": 0.3, "range": "0.19 eV, 64% of their mean size (0.19 eV without RPBE)"}, "clean": {"rev-vdW-DF2": 0.2, "r²SCAN+rVV10": 0.24, "optB88-vdW": 0.18, "RPBE": 0.17}}, "top_above_the_free_molecule_eV": {"covered": {"rev-vdW-DF2": -1.56, "r²SCAN+rVV10": -1.91, "optB88-vdW": -1.66, "RPBE": -0.13, "range": "1.78 eV, 135% of their mean size (0.35 eV without RPBE)", "signs": "agree"}, "clean": {"rev-vdW-DF2": -5.16, "r²SCAN+rVV10": -5.58, "optB88-vdW": -5.1, "RPBE": -3.01}}, "rise_of_the_top_from_the_clean_face_eV": {"rev-vdW-DF2": 3.6, "r²SCAN+rVV10": 3.66, "optB88-vdW": 3.44, "RPBE": 2.88, "range": "0.78 eV, 23% of their mean size (0.22 eV without RPBE)", "signs": "agree"}, "rates": {"about": "By transition-state theory, at kT/h over the highest in free energy of the top and the two sides, with no tunnelling, diffusion or count of equivalent paths. Where two fragments meet, a constant is per site, and is to be multiplied by both coverages. The adsorbate's atoms vibrate harmonically on a rigid slab, with imaginary modes and those under 50 cm⁻¹ raised to that, which understates the entropy of what is loosely bound. They leave out the layer's own vibrations and the entropy of its arrangements. The products apart have no energy here, so no rise to them is counted.", "°C": [200, 300, 400], "forward": {"rev-vdW-DF2_zero_point_change_to_the_top_eV": -0.02, "rev-vdW-DF2_prefactor_over_the_top_at_300_°C_per_s": "5.7e+12", "log10_rate_constant_per_s": {"rev-vdW-DF2": [10.4, 10.8, 11.1], "r²SCAN+rVV10": [8.4, 9.2, 9.8], "optB88-vdW": [10.4, 10.8, 11.1], "RPBE": [9.7, 10.3, 10.6], "range": [2.0, 1.6, 1.3], "range_without_RPBE": [2.0, 1.6, 1.3]}}, "from_the_gas": {"about": "Of an ideal gas that is trapped at every collision, and then either leaves or takes this step, on 15 sites a nm².", "collisions_per_site_and_s_at_10_Pa": [5500.0, 5000.0, 4600.0], "log10_chance_per_collision": {"rev-vdW-DF2": [0.0, 0.0, 0.0], "r²SCAN+rVV10": [0.0, 0.0, 0.0], "optB88-vdW": [0.0, 0.0, 0.0], "RPBE": [-4.9, -5.0, -5.0], "range": [4.9, 5.0, 5.0], "range_without_RPBE": [0.0, 0.0, 0.0]}}}, "in_rev-vdW-DF2": {"apart": {"MoOCl3*": "Mo to 1 Zn; Cl to 1 Zn (×3)"}, "along_the_path": {"before": {"eV_against_the_top_on_the_structures_mesh": -0.17, "parting_Mo1–Cl3_Å": 2.54, "bonded": "Mo to 3 Zn; Cl to 1 Zn (×3)"}, "top": {"eV_against_the_top_on_the_structures_mesh": 0.0, "parting_Mo1–Cl3_Å": 3.2, "bonded": "Mo to 3 Zn; Cl to 1 Zn (×2); Cl to 2 Zn"}, "after": {"eV_against_the_top_on_the_structures_mesh": -0.11, "parting_Mo1–Cl3_Å": 4.29, "bonded": "Mo to 3 Zn; Cl to 1 Zn; Cl to 2 Zn"}}, "at_the_top": {"bonds_to_the_slab_Å": {"Mo1–Zn(l)": [2.59, 2.89, 3.15], "Cl2–Zn(l)": [2.49], "Cl3–Zn(l)": [2.46, 2.55], "Cl4–Zn(l)": [2.6]}, "own_bonds_Å": {"Mo1–Cl2": 2.42, "Mo1–Cl4": 2.36, "Mo1–O5": 1.67}, "bader_charge_e": -1.04, "bader_charges_e": {"Mo1": 1.42, "Cl2": -0.57, "Cl3": -0.58, "Cl4": -0.55, "O5": -0.75}, "work_function_eV": {"the_layer_alone": 4.59, "with_it": 5.03}, "wavenumbers_cm-1": "73i 38 47 64 101 111 122 130 138 165 186 199 289 316 978", "structure_Å": "Mo1 0.00 0.00 4.45; Cl2 1.81 -1.58 4.70; Cl3 2.70 1.70 4.21; Cl4 -1.62 -1.70 4.71; O5 -0.46 1.41 5.22; Zn(l) 0.81 0.73 2.10; Zn(l) -1.05 -1.93 2.19; Zn(l) -1.79 0.68 2.28; Zn(l) 1.77 -1.91 2.23; Zn(l) 3.67 0.63 2.21; Zn(l) 2.71 3.29 2.21"}}, "doubts": ["Some of these results are doubtful; see the notes after them."], "notes_on_the_results": {"doubts": ["In rev-vdW-DF2 1 of 5 starts of MoOCl3* on the clean face didn't stay as they were. The lowest of those became MoOCl2* + Cl*, 0.23 eV below the given state, which may be short-lived.", "On PET-MAD 60 of 64 starts of MoOCl3* on the clean face broke up, so it may split as it lands. Its state is only the lowest that stayed whole."]}, "run_times": ["a search for a fragment's layers with the learned potential PET-MAD (89 atoms): 1,170 s on 16 vCPUs (AMD EPYC).", "anneals by molecular dynamics, and relaxations with a learned potential, and not DFT (80 atoms): 114 s on one shared H100.", "relaxations with a learned potential, and not DFT (80 atoms): 1 s on one shared H100.", "rev-vdW-DF2 relaxation of a slab in our DFT code (80 atoms): 41 s on 16 vCPUs (AMD EPYC).", "rev-vdW-DF2 single point on a slab in our DFT code, with a search for lower electronic states, 4 runs (80 to 85 atoms): 25 to 393 s each on 16 vCPUs (AMD EPYC, Intel Xeon).", "a search for a fragment's poses with the learned potential PET-MAD (85 atoms): 775 s on 16 vCPUs (Intel Xeon).", "a search for a step's saddles with the learned potential PET-MAD (85 atoms): 670 s on 16 vCPUs (AMD EPYC).", "rev-vdW-DF2 search for a saddle and its ends in our DFT code, with the learned potential PET-MAD choosing the steps (85 atoms): 2,331 s on 16 vCPUs (AMD EPYC).", "r²SCAN+rVV10 single point on a slab in our DFT code, with a search for lower electronic states, 2 runs (80 to 85 atoms): 216 to 282 s each on 16 vCPUs (AMD EPYC, Intel Xeon).", "optB88-vdW single point on a slab in our DFT code, with a search for lower electronic states, 2 runs (80 to 85 atoms): 70 to 76 s each on 16 vCPUs (AMD EPYC).", "RPBE single point on a slab in our DFT code, with a search for lower electronic states, 2 runs (80 to 85 atoms): 48 to 56 s each on 16 vCPUs (AMD EPYC).", "rev-vdW-DF2 force constants of an adsorbate by finite differences in our DFT code (85 atoms): 1,104 s on 16 vCPUs (AMD EPYC)."]}